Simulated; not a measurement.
{"formula": "K4Ho3BiTe8", "space_group": "R-3m", "property": "vacancy", "of": {"defect": "Ho vacancy", "charge": 0}, "method": {"name": "r²SCAN+rVV10 supercell, relaxed in a fixed cell", "program": "our DFT code", "known_error": "In 25 pure metals the vacancy's energy was 0.3 eV from the measured one on average and up to 1.1 eV off, and five vacancies other than O's in compounds with a gap were 0.2 to 1.1 eV too low; no alloy or metallic compound was checked, and of magnetic compounds only two oxides, whose O vacancies were 0.3 and 0.9 eV too high."}, "notes": ["It is in a supercell of 64 atoms that repeats every 13.1 Å.", "The 4f electrons of Ho are held in the core, so a vacancy's electrons or holes can't change their number here. If they do in the real crystal, the vacancy takes less energy.", "In the compound the chemical potential of Ho is at most its element's, and wherever it is lower, the vacancy costs less by as much.", "Only the neutral defect was calculated, though in a crystal with a gap a charged one may cost less.", "The values leave out spin–orbit coupling.", "The remaining notes are on the crystal's structure and ground state.", "Ho is calculated as trivalent, with its 4f electrons held in the core, so their moment and levels are left out. Its PAW file is pslibrary's, regenerated with an added f projector that was set by agreement with VASP.", "Without spin–orbit coupling, the gap in r²SCAN+rVV10 of a compound of Pb, Bi or Po can be far wider than the real one, as it is in PbTe and Bi₂Te₃.", "With spin–orbit coupling a gap in r²SCAN+rVV10 is usually too narrow, so it needn't be nearer the real one than the gap without.", "The ground state's values with spin–orbit coupling are our DFT code's without it, plus the changes that VASP finds in r²SCAN, since our DFT code can't add it with our PAW files that hold 4f electrons in the core."], "caution": "The crystal's structure or ground state is in some doubt; see the notes after the results.", "structure": {"cell": {"a": 8.937, "c": 24.293}, "sites": [["K", "3a", 0, 0, 0], ["K", "9e", 0.5, 0, 0], ["Ho", "9d", 0.5, 0, 0.5], ["Bi", "3b", 0, 0, 0.5], ["Te", "6c", 0, 0, 0.2366], ["Te", "18h", 0.164, 0.836, 0.0962]], "relaxed_in": "r²SCAN+rVV10", "starting_structure": "a calculated one from the Alexandria database"}, "values": {"formation_energy_with_its_atom_put_in_its_element_eV": 7.26, "the_same_with_no_atom_moved_eV": 7.66, "element_as": "hcp Ho (space group P6_3/mmc; taken without spin, though weak 5d moments would lower that metal by about 20 meV per atom in r²SCAN with 4f frozen)", "change_of_net_moment_without_4f_moments_muB": 1.0}, "ground_state": {"method": "r²SCAN+rVV10", "program": "our DFT code", "energy_above_hull_meV_per_atom": 3, "magnetic_order_without_4f_moments": "none"}, "notes_on_the_results": {"notes": ["Relaxing moves the nearest atoms: 6 Te by between 0.69 Å inwards and 0.16 Å outwards. The only distance that shortens by 0.4 Å or more, to under 3.6 Å, is Te–Te, from 4.25 to 2.79 Å.", "The crystal's gap in r²SCAN+rVV10 is 1.97 eV, and the vacancy leaves 2.0 empty states in it, about 1.1 eV above the valence band, and 1.0 empty states about 0.2 eV above the valence band.", "A learned potential (PET-OMat) gave DFT its first guess. It also pushed the atoms around this vacancy to look for other minima, and the lowest that it reached in that way led DFT to the form that counts. Such a search can miss a still lower one. Six further starting structures for DFT had a new bond between two of the vacancy's anions, or one anion moved into the empty site. Those gave no clearly lower form. Also relaxed: the same site from a starting structure with bonded anions, 0.01 eV higher (its largest move is Te's 2.19 Å, its shortest new contact is Te–Te at 3.00 Å and its highest filled level lies about 0.8 eV above the valence band); the same site from a starting structure with bonded anions, 0.09 eV higher (its largest move is Te's 0.80 Å and its shortest new contact is Te–Te at 2.84 Å); the same site from a starting structure with bonded anions, 0.13 eV higher (its largest move is Te's 0.81 Å and its shortest new contact is Te–Te at 2.81 Å); the same site from its first guess, 0.26 eV higher.", "The remaining notes are on the crystal's structure and ground state.", "The ground state's band edges weren't searched for again with spin–orbit coupling, so its gap with that may be too wide."]}, "run_times": {"this_property": ["The learned potential PET-OMat, relaxations of a supercell with a vacancy (63 atoms, 1 defect position): 44 s on 16 vCPUs (AMD EPYC).", "Our DFT code, r²SCAN+rVV10 relaxation in a fixed cell, 17 runs (4 k-points): from 31 s (63 atoms, 5 steps) to 2.4 min (63 atoms, spin-polarised, 9 steps) on 16 vCPUs, summing to 21 min.", "Our DFT code, r²SCAN+rVV10 single point, 23 runs (63 atoms, spin-polarised): from 27 s to 1.8 min (both of those: 4 k-points) on 16 vCPUs, summing to 19 min.", "Our DFT code, r²SCAN+rVV10 single point, 2 runs (16 atoms): 21 s (16 k-points) and 29 s (32 k-points) on 4 vCPUs (Intel Xeon).", "Together these used 11 vCPU-hours.", "Its runs, timed or not, include those on the perfect crystal, but not any shared ones behind its element's energy."]}}